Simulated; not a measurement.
{"formula": "FeCuAl2", "space_group": "Fm-3m", "property": "magnetic ground state among collinear orders", "method": {"name": "r²SCAN", "program": "dft", "known_error": "On metals of V to Ni other than oxides and halides in our tests, it told rightly whether a magnet has a net moment or is an antiferromagnet in 82 of 96, made strong magnets' net moments 14% too large on average, and gave moments to 13 of 22 that have no magnetic order. Its competing phases and elements may have used any of our builds. Put on one zero, their energies agreed within 0.13 meV per atom in nine of ten, but about one magnetic run in fifty ended in another state."}, "notes": ["The moments are spins alone, and a site's is that within a sphere whose radius is about 0.4 of its atom's shortest bond.", "r²SCAN puts the magnetic metals Cr, Fe and Co too low in energy beside many of their compounds, so one that has been made can seem unstable, most of all where that element is among its competing phases.", "Plain r²SCAN's moments in the antiferromagnetic metals that we tested were about right where the measured ones are large, but 1 to 2 μB too high where those are about 2 μB or less. Plain r²SCAN also gives moments, small or large, to many metals that have no magnetic order."], "caution": "Some of these results are doubtful; see the notes after them.", "structure": {"cell": {"a": 5.86}, "sites": [["Fe", "4a", 0, 0, 0], ["Cu", "4b", 0.5, 0.5, 0.5], ["Al", "8c", 0.25, 0.25, 0.25]], "relaxed_in": "r²SCAN", "starting_structure": "a calculated one from the Alexandria database"}, "values": {"magnetic_order": "antiferromagnetic", "kind_of_order_is_decided_in_this_method": true, "net_moment_μB_per_formula_unit": 0.0, "site_moments_μB": {"Fe": [1.85, -1.85]}, "list_of_orders": [{"order": "the ground state's order (spins opposed in 2/3 of the Fe–Fe pairs at 4.13 Å and none at 5.85 Å)", "energy_meV_per_magnetic_atom": -44}, {"order": "spins opposed in 2/3 of the Fe–Fe pairs at 4.13 Å and 1/3 at 5.85 Å", "energy_meV_per_magnetic_atom": -17.9}, {"order": "parallel spins", "energy_meV_per_magnetic_atom": 0}, {"order": "spins opposed in half of the Fe–Fe pairs at 4.13 Å and all at 5.85 Å", "energy_meV_per_magnetic_atom": 36}]}, "ground_state": {"method": "r²SCAN", "program": "dft", "energy_above_hull_meV_per_atom": 24}, "notes_on_the_results": {"notes": ["By their coarse meshes of k-points, the list's energies can be several meV off.", "The crystal lies 24 meV per atom above another structure of this formula, one from Alexandria in space group P4/mmm.", "Spins are opposed in 2/3 of the Fe–Fe pairs at 4.14 Å and in none at 5.86 Å. The spins form alternating (100) layers, 2.9 Å apart.", "This is the lowest state found from eight collinear starts. The list's distances and energies, per Fe, are from rougher runs with fewer k-points, on the structure relaxed from parallel spins. With the two compared states relaxed and with the full k-points, this state lies 48 meV per Fe below parallel spins. The list leaves out the state without moments, which lies at +429.", "In its magnetic order, a distortion strains the crystal by up to 0.4%, which is averaged out in the structure that is given."]}}